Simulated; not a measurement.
{"formula": "HfZnIn2", "space_group": "P4/mmm", "property": "orbital make-up of the electronic states", "method": {"name": "r²SCAN, with Löwdin's projections of the states", "program": "our DFT code", "known_error": "In our tests on 61 crystals, our DFT code and VASP agreed within 0.05 eV on a centre and 1 point on a share nine times in ten, but another choice of orbitals often changes a share by 10 to 60% of itself, and typically moves a centre by 0.1 eV, or by 0.3 for an early metal's d and 0.7 for a metal's p."}, "notes": ["Our DFT code projects the states on free atoms' orbitals, made orthogonal by Löwdin's method, and our own script averages over energy, so counts and shares are approximate.", "A shell's centre is the mean energy of the middle 80% of its filled states, over all its element's atoms, and its marks are the means around their 10% and 90% points. Its count includes its share of the bonds, so a formally empty shell has one too.", "In our tests against measurement (in arXiv:1505.05245 and arXiv:2007.11150), r²SCAN put the d states of Zn and Cd 1.6 to 3.2 eV too high.", "Energies are from the Fermi level, and states are counted down to −17 eV. A shell may have gaps between its marks, so its centre is a mean and needn't be a level. Weight in a distant band can pull a mark far out, and the centre too.", "Densities of states are of both spins, and are converged to about 5%, except beside narrow peaks and in dips. Those at the Fermi level are averaged over about 0.1 eV, so beside a steep edge they take in its tail.", "The rest of the states lies in shells that aren't named, such as most elements' outer s, or in no orbital, as between the atoms. Most metals' empty p shells aren't projected on, so their neighbours' counts and shares take in part of that weight.", "These states are calculated without spin–orbit coupling, which would split Hf 5d and In 5p."], "structure": {"cell": {"a": 4.299, "c": 4.264}, "sites": [["Hf", "1a", 0, 0, 0], ["Zn", "1c", 0.5, 0.5, 0], ["In", "2e", 0, 0.5, 0.5]], "relaxed_in": "r²SCAN", "starting_structure": "a calculated one from the Alexandria database"}, "values": {"filled_shells": {"Hf 5d": {"electrons_per_atom": 3.5, "centre_eV": -2.4, "lower_mark_eV": -6.2, "upper_mark_eV": -0.6}, "Zn 3d": {"electrons_per_atom": 9.9, "centre_eV": -7.82, "lower_mark_eV": -8.0, "upper_mark_eV": -7.6}, "In 5s": {"electrons_per_atom": 1.1, "centre_eV": -6.6, "lower_mark_eV": -9.7, "upper_mark_eV": -3.0}, "In 5p": {"electrons_per_atom": 2.4, "centre_eV": -3.95, "lower_mark_eV": -8.2, "upper_mark_eV": -1.3}}, "states_at_the_fermi_level_per_eV_per_atom": 0.27, "mean_states_per_eV_per_atom_in_ranges_from_the_fermi_level": {"−1.5 to 0 eV": 0.31, "−0.3 to 0 eV": 0.27, "0 to 0.3 eV": 0.28, "0 to 1.5 eV": 0.47}, "shares_at_the_fermi_level_percent": {"Hf 5d": 52, "In 5p": 27, "In 5s": 6, "Zn 3d": 1, "the rest": 15}, "states_at_the_fermi_level_per_eV_per_atom_of_its_element": {"Hf 5d": 0.57, "Zn 3d": 0.008, "In 5s": 0.031, "In 5p": 0.15}}, "ground_state": {"method": "r²SCAN", "program": "our DFT code", "energy_above_hull_meV_per_atom": 35, "magnetic_order": "none"}, "notes_on_the_results": {"notes": ["Within 1.5 eV of the Fermi level the density of states, per eV and atom and averaged over about 0.1 eV, is highest (0.72) at the upper end of that range. Within 1.5 eV of the Fermi level it is lowest (0.27) at −0.10 eV."]}, "run_times": {"this_property": ["Our DFT code, r²SCAN single point with density of states (4 atoms, 8×8×8 k-mesh, 3,600-point k-mesh for the density of states): 16 s on 4 vCPUs (AMD EPYC)."]}}